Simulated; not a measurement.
{"formula": "YPdPtSn", "space_group": "F-43m", "property": "Mössbauer parameters", "of": {"nucleus": "119Sn"}, "method": {"name": "r²SCAN", "program": "dft", "known_error": "In our tests its isomer shifts missed 27 measured ones by 0.12 mm/s on average, and its splittings were typically a quarter off, and too large for tin(II)."}, "notes": ["The parameters are for atoms at rest. Velocities are for the γ ray of 23.87 keV.", "The isomer shift is against CaSnO₃ or SnO₂, from the density at the nucleus by a straight line that is fitted to the measured shifts of 27 sites. How well it ranks similar crystals hasn't been tested.", "The values leave out spin–orbit coupling."], "values": {"sites": {"Sn": {"isomer_shift_mm_per_s": 1.6, "quadrupole_splitting_mm_per_s": 0}}}, "structure": {"cell": {"a": 6.76}, "sites": [["Y", "4a", 0, 0, 0], ["Pd", "4c", 0.25, 0.25, 0.25], ["Pt", "4d", 0.75, 0.75, 0.75], ["Sn", "4b", 0.5, 0.5, 0.5]], "relaxed_in": "r²SCAN", "starting_structure": "a calculated one from the Alexandria database"}, "ground_state": {"method": "r²SCAN", "program": "dft", "energy_above_hull_meV_per_atom": 73, "magnetic_order": "none"}, "notes_on_the_results": {"notes": ["By Löwdin's projections, Sn's valence shell holds 1.36 s and 2.93 p electrons. These counts move charge from anions to cations, so they compare only between sites with like neighbours, and to about 0.03 electron. In a few test crystals an s electron was worth about +3.6 mm/s of shift, and a p electron −0.4."]}, "run_times": {"this_property": ["r²SCAN single point with electric field gradients, 2 runs (4 atoms): 16 s (17×17×17 k-mesh) and 27 s (24×24×24 k-mesh) on 4 vCPUs (AMD EPYC).", "r²SCAN single point (4 atoms, 14×14×14 k-mesh): 14 s on 4 vCPUs (AMD EPYC).", "Together these used 3.8 vCPU-minutes."]}}